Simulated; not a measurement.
{"series": "Metals at charge +1 in amorphous Al₂SiO₅", "what_changes": "the metal", "about": "These values are gathered from the members' own records, and the series may have further members that aren't given here. A pair of members is compared in the methods that have both. The methods disagree on it if two put it in opposite orders, each by more than any stated margin, and it's otherwise too close to tell if one is within that margin. Signs are counted likewise. A percentage is null where the mean size is within the margin. Agreement between methods doesn't show that they're right.", "quantities": [{"quantity": "the barrier to moving 10 Å from the lowest site, in eV", "methods_and_checks": ["Plane-wave PAW DFT, at Γ, as means over one to four periodic amorphous cells. The cells were quenched by a learned potential, or built by bond switching with an assumed chemistry and annealed by one, and then relaxed by DFT. r²SCAN found the structures. The other methods are single points at its lowest sites and its one or two highest tops, and may themselves prefer others. DD-PBE0 is PBE0 with 1/ε∞ of exact exchange. The guest is one added atom, and a charge is the whole cell's. The barriers missed their check, as singly charged ions' barriers in SiO₂ and As₂Se₃ were about a quarter too low, and most other films and charges are unchecked. Cells scatter by about 20%, and barriers over 2.8 eV are usually too high, as lower chains are missed."], "members": [{"member": "Li", "r²SCAN": 1.45, "r²SCAN+rVV10": 1.45, "PBEsol": 1.39, "DD-PBE0": 1.45}, {"member": "Na", "r²SCAN": 1.6, "r²SCAN+rVV10": 1.6, "PBEsol": 1.5, "HSE06": 1.6, "DD-PBE0": 1.6}, {"member": "K", "note": "Some have doubts on their state or path.", "r²SCAN": 2.74, "r²SCAN+rVV10": 2.74, "PBEsol": 2.46, "HSE06": 2.68, "DD-PBE0": 2.62}, {"member": "Ni", "HSE06": 1.45}, {"member": "Cu", "note": "Some have doubts on their state or path.", "PBEsol": 1.45, "HSE06": 1.37}, {"member": "Ga", "r²SCAN+rVV10": 2.63, "PBEsol": 2.46, "HSE06": 2.69, "DD-PBE0": 2.79}, {"member": "Rb", "note": "Some have doubts on their state or path.", "r²SCAN": 3.3, "r²SCAN+rVV10": 3.3, "PBEsol": 2.95, "HSE06": 3.21, "DD-PBE0": 3.18}, {"member": "Ru", "note": "Some have doubts on their state or path.", "PBEsol": 1.61, "HSE06": 1.9, "DD-PBE0": 1.91}, {"member": "Rh", "note": "Some have doubts on their state or path.", "r²SCAN": 1.88, "r²SCAN+rVV10": 1.9, "PBEsol": 1.89, "DD-PBE0": 1.72}, {"member": "Ag", "note": "Some have doubts on their state or path.", "r²SCAN": 1.69, "HSE06": 1.69, "DD-PBE0": 1.69}, {"member": "In", "note": "Some have doubts on their state or path.", "r²SCAN": 3.27, "r²SCAN+rVV10": 3.26, "PBEsol": 2.79, "HSE06": 3.22, "DD-PBE0": 3.35}, {"member": "Sb", "r²SCAN": 3.73, "PBEsol": 3.41, "HSE06": 3.61, "DD-PBE0": 3.57}, {"member": "Cs", "r²SCAN": 3.93, "r²SCAN+rVV10": 3.92, "PBEsol": 3.52, "DD-PBE0": 3.83}, {"member": "Ir", "note": "Some have doubts on their state or path.", "r²SCAN": 2.53, "r²SCAN+rVV10": 2.54, "PBEsol": 2.69, "DD-PBE0": 2.62}, {"member": "Au", "r²SCAN": 2.22, "r²SCAN+rVV10": 2.21, "HSE06": 2.22, "DD-PBE0": 2.25}, {"member": "Tl", "r²SCAN": 3.18, "r²SCAN+rVV10": 3.18, "PBEsol": 2.81, "HSE06": 3.1, "DD-PBE0": 3.09}, {"member": "Bi", "note": "Some have doubts on their state or path.", "r²SCAN": 4.02, "r²SCAN+rVV10": 4.0, "PBEsol": 3.64, "HSE06": 4.0}]}]}